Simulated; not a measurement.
{"formula": "Zr2PdCu3Al2", "space_group": "P3m1", "property": "plasma frequency and Fermi velocity", "method": {"name": "r²SCAN", "program": "The DFT code and BoltzTraP2 26.3.1", "known_error": "In our tests on 28 metals, its plasma frequencies missed the measured ones by 13% in the median and were mostly too high, most of all in the magnets Fe and FeSn, at 1.7 and 2.6 times the measured."}, "notes": ["BoltzTraP2 interpolated the bands from 198 irreducible k-points. The sums over the Fermi surface are at 300 K, without spin–orbit coupling. The plasma frequency is Drude's, unscreened. All electrons are taken to have one mean free path λ, which isn't calculated. Correlations that make electrons heavier are left out."], "structure": {"cell": {"a": 4.238, "c": 8.113}, "sites": [["Zr", "1a", 0, 0, 0], ["Zr", "1b", "1/3", "2/3", 0.4917], ["Pd", "1a", 0, 0, 0.6615], ["Cu", "1a", 0, 0, 0.3292], ["Cu", "1b", "1/3", "2/3", 0.1563], ["Cu", "1b", "1/3", "2/3", 0.834], ["Al", "1c", "2/3", "1/3", 0.2339], ["Al", "1c", "2/3", "1/3", 0.7591]], "relaxed_in": "r²SCAN", "starting_structure": "a calculated one from the Open Quantum Materials Database"}, "values": {"plasma_frequency_eV": 3.06, "rms_fermi_velocity_1e5_m_per_s": 4.2, "resistivity_times_mean_free_path_1e-16_ohm_m2": 23.6, "lowest_plasma_frequency_eV": 1.89, "highest_plasma_frequency_eV": 3.5, "resistivity_times_mean_free_path_along_best_axis_1e-16_ohm_m2": 18.9, "resistivity_times_mean_free_path_along_worst_axis_1e-16_ohm_m2": 47.1}, "ground_state": {"method": "r²SCAN", "program": "dft", "energy_above_hull_meV_per_atom": 24, "magnetic_order": "none"}, "notes_on_the_results": {"notes": ["The plasma frequency is 3.50 eV in the ab plane and 1.89 along c, with a root mean square of 3.06. On their own k-mesh, these sums have 0.32 states per eV and atom at the Fermi level.", "The resistivity times λ is 18.9 × 10⁻¹⁶ Ω m² in the ab plane and 47.1 along c, with a harmonic mean of 23.6."]}, "run_times": {"this_property": ["r²SCAN single point with band energies (8 atoms, 405 k-points, bands at 84 k-points): 17 s on 4 vCPUs (AMD EPYC).", "r²SCAN single point with band energies, 2 runs (8 atoms, 405 k-points): 10 s (bands at 198 k-points) and 17 s (bands at 320 k-points) on 16 vCPUs (AMD EPYC).", "BoltzTraP2, band interpolation and Boltzmann transport, 2 runs (8 atoms, 6 bands): 4 s (84 irreducible k-points) and 4 s (198 irreducible k-points) on 4 vCPUs (Intel Xeon).", "Together these used 8.9 vCPU-minutes."]}}